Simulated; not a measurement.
{"title": "Next cycle's ligand exchange, on α-cristobalite SiO₂(101) with 4.9 single silanols per nm²: first TaCl₅ binds at O–H and loses Cl as HCl; then H₂O replaces the grafted group's Cl with OH, releasing HCl (four times); and in this step TiCl₄ binds at the grafted group's O–H and loses Cl as HCl", "sort": "next cycle's ligand exchange", "process": "Steps of this sort occur in a precursor's half-cycle of atomic layer deposition. These molecules and this surface are one of many combinations that were calculated for comparison, and need not be a working process.", "equation": "Ta–O–H* + TiCl₄ → Ta–O–TiCl₃* + HCl", "notation": "A star marks what is bound to the surface. The atoms before a grafted atom count the surface's hydrogens that its ligands have taken, and it may be bonded to more.", "surface": "α-cristobalite SiO₂(101) with 4.9 single silanols per nm², carrying the product of O–H* + TaCl₅ → O–TaCl₄* + HCl, and then of O–TaCl₄* + H₂O → O–TaCl₃(OH)* + HCl, and then of O–TaCl₃(OH)* + H₂O → O–TaCl₂(OH)₂* + HCl, and then of O–TaCl₂(OH)₂* + H₂O → O–TaCl(OH)₃* + HCl, and then of O–TaCl(OH)₃* + H₂O → O–Ta(OH)₄* + HCl. Its Ta atom is bonded to one O and one OH of the face's own", "molecules": ["TaCl₅, tantalum pentachloride", "H₂O, water", "TiCl₄, titanium tetrachloride", "HCl, hydrogen chloride"], "series": [{"series": "on α-cristobalite SiO₂(101) with 4.9 single silanols per nm²: first TaCl₅ binds at O–H and loses Cl as HCl; then H₂O replaces the grafted group's Cl with OH, releasing HCl (four times); and in this step MCl₄ binds at the grafted group's O–H and loses Cl as HCl", "what_changes": "the central atom M", "here": "Ti"}, {"series": "on α-cristobalite SiO₂(101) with 4.9 single silanols per nm²: first TaCl₅ binds at O–H and loses Cl as HCl; then H₂O replaces the grafted group's Cl with OH, releasing HCl (four times); and in this step TiL₄ binds at the grafted group's O–H and loses L as HL", "what_changes": "the ligand L", "here": "Cl"}, {"series": "on α-cristobalite SiO₂(101) with 4.9 single silanols per nm², at a grafted M–OH: TiCl₄ binds at O–H and loses Cl as HCl", "what_changes": "the hydroxide or amide that is grafted beneath", "here": "Ta(OH)₄"}], "method": {"slab": "The slab was cut from the bulk crystal, with two sheets of tetrahedra. Its lowest layers are held at the bulk's places, and their cut bonds are capped with H. Its top was annealed with the learned potential PET-MAD-S 1.6, and r²SCAN+rVV10 then chose among several forms. The cell has r²SCAN+rVV10's own lattice constants. For this record DFT relaxed all but the 40 held atoms of the slab's 120 (TaSi₃₂H₁₉O₆₈), in a periodic cell of 12.86 by 12.86 Å at 99° (1.63 nm²) that is 25 Å high. Any DFT that went into making the slab beforehand, as for its lattice constants, was done in our DFT code, another plane-wave PAW code.", "dft": "Plane-wave PAW DFT in VASP 6.6.1, with a cutoff of 500 eV, the Γ point alone, Gaussian smearing of 0.01 eV and a dipole correction. Each gas is one molecule in a box, at the same cutoff. The PAW datasets are VASP's Cl_h, H_GW, O_GW_new, Si, Ta_sv_GW and Ti_sv_GW, whose projectors are applied in real space on slabs. Structures were converged on r²SCAN+rVV10's own forces, to 0.03 eV/Å unless a doubt says otherwise, by our optimiser, in which a learned potential only chooses the next point. Each energy is then a single point from a fresh start, with its total moment held at a whole number. Where a closed shell on a slab had orbitals that polarise easily, or a narrow gap, a start with opposed moments was tried too, and a triplet if that won, if the gap was narrow or, in r²SCAN+rVV10, if one atom had filled and empty levels close together. A molecule with a small gap was tried at other total moments. Other methods began from r²SCAN+rVV10's moments, and on a slab kept an open shell's total. The lowest state is given, and that search can miss a lower one. The values in HSE06-D3(BJ), rev-vdW-DF2 and RPBE are such single points on r²SCAN+rVV10's structures, and not those methods' own minima or saddles. RPBE has no dispersion term, so can put a state that dispersion binds, as it does a large adsorbed molecule, far too high. Short launches in RPBE start each run, seed its spins, and print the charges of r²SCAN+rVV10's orbitals, which they then hold still. Their energies and forces, of which VASP can warn, aren't used.", "search": "Paths were searched with the potential PET-MAD (PET-MAD-S 1.6, learned from r²SCAN without spin), with D3(BJ) added. From 8 choices of reacting atoms it relaxed 224 poses with the bonds half made, tried to climb from 32 of them to saddles, and drove the bonds from 20 other starts, and found 41 paths, repeats included. The choices were of these sorts: at an OH bonded to one Ta, with that group's own hydrogen; at an OH bonded to one Ta, with the proton of a neighbour, an OH bonded to one Ta. A second learned potential made 183 further searches for saddles and relaxed 200 poses of the adsorbed gas. The path that is given began as the second potential's proposal. 7 of the lowest paths were then tried in DFT. The record gives one that runs downhill from the gas if there is one, and otherwise the lowest, preferring those without side reactions. Each saddle has a negative curvature in DFT, and was followed down on both sides. A lower path, or another reaction altogether, may exist. Any barrier between the gas and the path's start wasn't searched for in DFT.", "zero_point_terms": "They are harmonic, from the vibrations of 8 atoms at and around the reacting bonds, with all the others held. Each is for r²SCAN+rVV10's own states, and needn't suit a method whose value is between others. DFT's are from central differences of 0.03 Å, which soften the turning of an X–H, so that a free H₂'s or HF's reads up to about 200i cm⁻¹. "}, "known_errors": ["This sort of step missed our check against measurements. Against 4 measured apparent activation energies, of silanes with silica's OH and of water with Al–CH₃, with zero-point terms added, r²SCAN+rVV10 was off by 0.27 eV on average (31% of their mean size), and too low in 2. On the same structures the error was 0.26 eV (30%) in HSE06-D3(BJ), 0.28 eV (33%) in rev-vdW-DF2, 0.48 eV (56%) in RPBE. Of 5 differences over 0.3 eV between those cases, r²SCAN+rVV10 had the right sign in 3, and was off by 0.45 eV (55%) on average. One reference was measured in supercritical CO₂, and one is our slope through two measured rates. No barrier of a metal precursor, or on a nitride, was checked. As a rough test of energies, one molecule's ligand exchanges in r²SCAN+rVV10 released this share of a whole cycle's measured heat, which includes the film's condensation: 72% for Al₂O₃. These checks, and any counts of repeated searches, are from calculations in our DFT code, another code. On our DFT code's structures for 81 cases, VASP's barriers and energies differed from that code's by a mean 0.016 eV in r²SCAN+rVV10 (1.4% of their mean size), by 0.009 eV or less in HSE06-D3(BJ) and RPBE (under 1%), and by 0.031 eV in rev-vdW-DF2 (3%). In the 38 quickest of 64 cases that were repeated whole, r²SCAN+rVV10's values differed by a median 0.013 eV (1%). But three of those searches ended with another path or site, and had values up to fourfold, or 1.5 eV, apart.", "In 97 random steps of this kind, searched with one potential, a second search with twice the tries found a path more than 0.1 eV lower, or one with no barrier, in 16, where barriers averaged 0.9 eV. Three slower ones hadn't ended, and neither search can find a mechanism that wasn't among its routes.", "In our DFT code, a finer k-mesh moved barriers and reaction energies by under 0.01 eV on average (under 1%), and by 0.17 eV at most.", "Energies are electronic ones, extrapolated to no smearing, with no zero-point, thermal or entropy terms and no spin–orbit coupling. They hold for this slab and coverage, and the slab's size wasn't varied for this case."], "reacting_bonds": {"site_and_mechanism": "at an OH bonded to one Ta, with that group's own hydrogen", "bonds_to_form": ["H113–Cl122", "Ti121–O111"], "bonds_to_break": ["O111–H113"], "bonds_free_to_break_or_stay": ["Ti121–Cl122"]}, "outcome": "One saddle was found on the path.", "values": [{"quantity": "barrier", "definition": "The energy of the saddle less that of the adsorbed complex. The path itself starts 0.20 eV above the latter, and no barrier between those two was calculated.", "eV": {"r²SCAN+rVV10": 0.91, "HSE06-D3(BJ)": 1.01, "rev-vdW-DF2": 0.81, "RPBE": 0.78}, "agreement": "The slab's 3 methods with dispersion span 0.20 eV, or 22% of r²SCAN+rVV10's value.", "zero_point_term_to_add_eV": {"r²SCAN+rVV10": -0.15}}, {"quantity": "saddle's energy from the gas", "definition": "The energy of the saddle less that of the reactants apart. It's negative where the saddle lies below the gas's level.", "eV": {"r²SCAN+rVV10": -0.53, "HSE06-D3(BJ)": -0.49, "rev-vdW-DF2": -0.35, "RPBE": 0.67}, "agreement": "The slab's 3 methods with dispersion agree on the sign, and span 0.18 eV, or 34% of r²SCAN+rVV10's value. RPBE, without dispersion, has the opposite sign to r²SCAN+rVV10.", "zero_point_term_to_add_eV": {"r²SCAN+rVV10": -0.11}}, {"quantity": "reverse barrier", "definition": "The energy of the saddle less that of the path's end.", "eV": {"r²SCAN+rVV10": 0.24, "HSE06-D3(BJ)": 0.31, "rev-vdW-DF2": 0.24, "RPBE": 0.3}, "agreement": "The slab's 3 methods with dispersion span 0.07 eV, or 29% of r²SCAN+rVV10's value.", "zero_point_term_to_add_eV": {"r²SCAN+rVV10": -0.06}}, {"quantity": "adsorption energy", "definition": "The energy of the adsorbed complex less that of the reactants apart. It's negative where the gas binds, before it reacts. Only places near the reacting sites were searched.", "eV": {"r²SCAN+rVV10": -1.44, "HSE06-D3(BJ)": -1.51, "rev-vdW-DF2": -1.17, "RPBE": -0.11}, "agreement": "The slab's 3 methods with dispersion agree on the sign, and span 0.34 eV, or 24% of r²SCAN+rVV10's value. RPBE, without dispersion, has the same sign as r²SCAN+rVV10.", "zero_point_term_to_add_eV": {"r²SCAN+rVV10": 0.03}}, {"quantity": "reaction energy", "definition": "The energy of the products apart less that of the reactants apart. It's negative where the step releases energy. The surface after was relaxed from this path's end, and may not be in its lowest form.", "eV": {"r²SCAN+rVV10": -0.72, "HSE06-D3(BJ)": -0.83, "rev-vdW-DF2": -0.59, "RPBE": 0.07}, "agreement": "The slab's 3 methods with dispersion agree on the sign, and span 0.24 eV, or 33% of r²SCAN+rVV10's value. RPBE, without dispersion, has the opposite sign to r²SCAN+rVV10.", "zero_point_term_to_add_eV": {"r²SCAN+rVV10": -0.11}}, {"quantity": "reaction energy before anything leaves", "definition": "The energy of the path's end less that of the reactants apart.", "eV": {"r²SCAN+rVV10": -0.77, "HSE06-D3(BJ)": -0.81, "rev-vdW-DF2": -0.59, "RPBE": 0.37}, "agreement": "The slab's 3 methods with dispersion agree on the sign, and span 0.22 eV, or 29% of r²SCAN+rVV10's value. RPBE, without dispersion, has the opposite sign to r²SCAN+rVV10.", "zero_point_term_to_add_eV": {"r²SCAN+rVV10": -0.05}}, {"quantity": "desorption energy of what leaves", "definition": "The energy of the products apart less that of the path's end. It includes the surface's relaxation afterwards, and no barrier to it was searched for.", "eV": {"r²SCAN+rVV10": 0.04, "HSE06-D3(BJ)": -0.02, "rev-vdW-DF2": 0.0, "RPBE": -0.3}, "agreement": "The slab's 3 methods with dispersion lie on both sides of zero, and span 0.06 eV. RPBE, without dispersion, has the opposite sign to r²SCAN+rVV10.", "zero_point_term_to_add_eV": {"r²SCAN+rVV10": -0.05}}], "rate_constants": {"about": "log₁₀ of rates in s⁻¹ over one saddle at one site, by harmonic transition-state theory. Each takes its method's energies, and r²SCAN+rVV10's quantum vibrations of the atoms that the zero-point terms cover, with those under 50 cm⁻¹ raised to that. The spread is that of the methods with dispersion. It isn't the whole error, since tunnelling, other paths, anharmonic motion and the other atoms' entropy are left out. None is given where a barrier is too low for the theory, or from a molecule that the method binds by under 3kT. They haven't been checked against measurements, and aren't rates of growth or etching.", "tables": [{"of": "From the gas over the saddle. It's for a free site and an ideal gas at 1 Torr, and holds while adsorbed molecules mostly desorb again. None is given where they would mostly fill the site.", "rates": [{"celsius": 300, "log10_per_second": {"r²SCAN+rVV10": null, "HSE06-D3(BJ)": null, "rev-vdW-DF2": 4.3, "RPBE": -4.7}}, {"celsius": 400, "log10_per_second": {"r²SCAN+rVV10": null, "HSE06-D3(BJ)": null, "rev-vdW-DF2": 3.8, "RPBE": -3.9}}]}, {"of": "From the adsorbed complex over the saddle. The molecule can desorb instead, so this doesn't rank gases by how readily they react.", "rates": [{"celsius": 100, "log10_per_second": {"r²SCAN+rVV10": 2.6, "HSE06-D3(BJ)": 1.2, "rev-vdW-DF2": 3.9, "RPBE": null}, "spread_in_decades": 2.7}, {"celsius": 200, "log10_per_second": {"r²SCAN+rVV10": 4.8, "HSE06-D3(BJ)": 3.7, "rev-vdW-DF2": 5.8, "RPBE": null}, "spread_in_decades": 2.1}, {"celsius": 300, "log10_per_second": {"r²SCAN+rVV10": 6.3, "HSE06-D3(BJ)": 5.4, "rev-vdW-DF2": 7.1, "RPBE": null}, "spread_in_decades": 1.7}, {"celsius": 400, "log10_per_second": {"r²SCAN+rVV10": 7.3, "HSE06-D3(BJ)": 6.5, "rev-vdW-DF2": 8.0, "RPBE": null}, "spread_in_decades": 1.5}]}]}, "notes": ["A separate search over sites and conformers found no product of this equation alone that lies more than 0.05 eV below this path's.", "HSE06-D3(BJ)'s exact exchange is on VASP's coarser grid (PRECFOCK = Fast). "], "states": {"about": "All of these are r²SCAN+rVV10's, unless a key names another method. An atom's number is its place in the cell, and a bonded neighbour is any atom within about 1.3 times the sum of the covalent radii, which at a saddle can be a mere contact. Energies count from the surface before the step, with any arriving gas far away. An imaginary wavenumber is from DFT's curvature along a direction that the optimiser's model gave, so its size is roughly a lower limit. Stiff vibrations are the harmonic ones above 1300 cm⁻¹, of the atoms around the reacting bonds alone. A slab's gap and edges are those of the whole thin slab at its k-points, surface states and underside included, so they aren't the material's own. Where a molecule has no bound empty level, its LUMO is a state of its box. The dipole is the whole cell's, and is positive where its positive end is on top. Bader's charges are from VASP's smooth valence density, in basins that critic2 found, and in tests lay up to 0.23 e from those of our DFT code (about 6% of Si's, and 10% of H's). ", "in_order": [{"state": "the surface before the step", "is": "a minimum", "lengths_Å": {"O111–H113": 0.96}, "stiff_vibrations_per_cm": [3799], "bonded_neighbours_Å": {"O111": "H113 0.96, Ta110 1.98", "H113": "O111 0.96"}, "bader_charges_e": {"O111": -1.26, "H113": 0.65}, "gap_eV": {"r²SCAN+rVV10": 5.74, "HSE06-D3(BJ)": 6.96}, "band_edges_from_the_vacuum_eV": {"r²SCAN+rVV10": {"highest_filled": -7.53, "lowest_empty": -1.79}, "HSE06-D3(BJ)": {"highest_filled": -8.43, "lowest_empty": -1.47}}, "dipole_e_Å": 0.16}, {"state": "the arriving gas", "is": "a molecule of TiCl₄", "lengths_Å": {"Ti121–Cl122": 2.17}, "bonded_neighbours_Å": {"Ti121": "Cl125 2.17, Cl124 2.17, Cl122 2.17, Cl123 2.17", "Cl122": "Ti121 2.17"}, "bader_charges_e": {"Ti121": 2.01, "Cl122": -0.5}, "homo_lumo_gap_eV": {"r²SCAN+rVV10": 4.08, "HSE06-D3(BJ)": 5.12}}, {"state": "the adsorbed complex", "is": "a minimum off the path, the lowest that was found with the gas whole, which may lie at another site", "energy_eV": -1.44, "lengths_Å": {"Ti121–Cl122": 2.32, "Ti121–O111": 2.04, "Ti121–O119": 2.09}, "stiff_vibrations_per_cm": [3282], "bonded_neighbours_Å": {"O111": "H113 0.99, Ta110 2.02, Ti121 2.04", "O119": "H120 0.96, Ta110 2.07, Ti121 2.09", "Ti121": "O111 2.04, O119 2.09, Cl125 2.22, Cl123 2.28, Cl122 2.32, Cl124 2.40", "Cl122": "Ti121 2.32"}, "bader_charges_e": {"O111": -1.3, "O119": -1.29, "Ti121": 2.17, "Cl122": -0.6, "sum over the atoms from the gas": -0.17}, "gap_eV": {"r²SCAN+rVV10": 2.91, "HSE06-D3(BJ)": 4.0}, "dipole_e_Å": -0.7, "other_bonds_since_the_reactants": "O119–Ti121 formed"}, {"state": "the path's start", "is": "a minimum", "energy_eV": -1.24, "lengths_Å": {"H113–Cl122": 2.81, "Ti121–O111": 2.16, "O111–H113": 0.97, "Ti121–Cl122": 2.38}, "other_bonds_since_the_reactants": "O119–Ti121 formed"}, {"state": "the saddle", "is": "a saddle", "energy_eV": -0.53, "lengths_Å": {"H113–Cl122": 1.43, "Ti121–O111": 1.94, "O111–H113": 1.4, "Ti121–Cl122": 3.2}, "angles_deg": {"O111–H113–Cl122": 162, "Ti121–Cl122–H113": 45, "H113–O111–Ti121": 91, "Cl122–Ti121–O111": 60}, "imaginary_wavenumber_per_cm": 322, "bonded_neighbours_Å": {"O111": "Ti121 1.94, Ta110 2.03", "H113": "Cl122 1.43", "Ti121": "O111 1.94, O119 2.09, Cl123 2.21, Cl124 2.21, Cl125 2.23", "Cl122": "H113 1.43"}, "bader_charges_e": {"O111": -1.2, "H113": 0.48, "Ti121": 2.13, "Cl122": -0.55}, "gap_eV": {"r²SCAN+rVV10": 3.44, "HSE06-D3(BJ)": 4.52}, "dipole_e_Å": -0.31, "other_bonds_since_the_reactants": "O119–Ti121 formed"}, {"state": "the path's end", "is": "a minimum", "energy_eV": -0.77, "lengths_Å": {"H113–Cl122": 1.3, "Ti121–O111": 1.82, "O111–H113": 3.45, "Ti121–Cl122": 3.56}, "stiff_vibrations_per_cm": [2648], "bonded_neighbours_Å": {"O111": "Ti121 1.82, Ta110 1.99", "H113": "Cl122 1.30", "Ti121": "O111 1.82, O119 2.15, Cl123 2.22, Cl124 2.24, Cl125 2.25", "Cl122": "H113 1.30"}, "bader_charges_e": {"O111": -1.14, "H113": 0.35, "Ti121": 2.13, "Cl122": -0.36}, "gap_eV": {"r²SCAN+rVV10": 3.58, "HSE06-D3(BJ)": 4.65}, "dipole_e_Å": -0.56, "other_bonds_since_the_reactants": "O119–Ti121 formed"}, {"state": "the surface after the step", "is": "a minimum", "lengths_Å": {"Ti121–O111": 1.82}, "bonded_neighbours_Å": {"O111": "Ti121 1.82, Ta110 1.98", "Ti121": "O111 1.82, O119 2.06, Cl125 2.19, Cl123 2.26, Cl124 2.31"}, "bader_charges_e": {"O111": -1.12, "Ti121": 2.14}, "gap_eV": {"r²SCAN+rVV10": 3.59, "HSE06-D3(BJ)": 4.67}, "band_edges_from_the_vacuum_eV": {"r²SCAN+rVV10": {"highest_filled": -7.7, "lowest_empty": -4.11}, "HSE06-D3(BJ)": {"highest_filled": -8.33, "lowest_empty": -3.66}}, "dipole_e_Å": -0.09, "other_bonds_since_the_reactants": "O119–Ti121 formed"}, {"state": "the leaving gas", "is": "a molecule of HCl", "lengths_Å": {"H113–Cl122": 1.28}, "stiff_vibrations_per_cm": [2974], "bonded_neighbours_Å": {"H113": "Cl122 1.28", "Cl122": "H113 1.28"}, "bader_charges_e": {"H113": 0.29, "Cl122": -0.29}, "homo_lumo_gap_eV": {"r²SCAN+rVV10": 7.8, "HSE06-D3(BJ)": 8.31}}]}, "structures": {"about": "Positions in Å of the reacting groups and the atoms that hold them, with the vacuum along +z. The slab is periodic in its plane, so two bonded atoms may be printed a cell apart. The minima and saddles are r²SCAN+rVV10's.", "the path's start": "Ta110 2.79 11.27 15.39; O111 2.85 13.35 15.19; H113 3.30 13.67 14.40; O119 3.99 12.03 16.87; Ti121 3.77 14.12 16.98; Cl122 5.75 14.19 15.66; Cl123 3.37 16.24 16.45; Cl124 4.87 14.18 18.90; Cl125 1.68 13.81 17.93", "the saddle": "Ta110 2.68 11.16 15.37; O111 2.68 13.18 15.65; H113 3.72 14.01 15.21; O119 3.90 11.65 16.99; Ti121 3.14 13.53 17.50; Cl122 4.94 14.76 15.16; Cl123 2.37 15.60 17.44; Cl124 4.96 13.82 18.72; Cl125 1.62 12.65 18.88", "the path's end": "Ta110 2.57 11.03 15.41; O111 2.53 13.00 15.74; H113 3.86 15.78 14.20; O119 3.86 11.42 16.95; Ti121 3.12 13.39 17.41; Cl122 4.81 15.41 15.02; Cl123 2.25 15.42 17.57; Cl124 5.24 13.83 18.00; Cl125 1.87 12.41 19.00"}, "run_times": ["search for the lowest product with the learned potential PET-MAD and D3(BJ), 6 runs (118 to 125 atoms): 311 to 752 s each on 16 vCPUs (AMD EPYC, Intel Xeon).", "first guesses at the step's saddles with the learned potential PET-MAD and D3(BJ), 6 runs (118 to 125 atoms): 310 to 656 s each on 16 vCPUs (AMD EPYC, Intel Xeon).", "relaxations with a learned potential, and not DFT, 7 runs (116 to 125 atoms): 19 to 79 s each on one shared H100.", "checks of the proposed structures with the learned potential PET-MAD and D3(BJ), 7 runs (118 to 125 atoms): 32 to 500 s each on 8 vCPUs (AMD EPYC, Intel Xeon).", "r²SCAN+rVV10 relaxation in VASP, with the learned potential PET-MAD choosing the steps (112 atoms): 765 s on 16 vCPUs (AMD EPYC).", "r²SCAN+rVV10 single point in VASP, after a rough start in RPBE, 39 runs (112 to 125 atoms): 269 to 1,389 s each on 32 vCPUs (AMD EPYC, Intel Xeon).", "r²SCAN+rVV10 relaxation of a molecule in VASP, with the learned potential PET-MAD choosing the steps, 4 runs (2 to 6 atoms): 57 to 480 s each on 8 vCPUs (AMD EPYC, Intel Xeon).", "r²SCAN+rVV10 single point of a molecule in VASP, after a rough start in RPBE, 4 runs (2 to 6 atoms): 86 to 684 s each on 8 vCPUs (AMD EPYC, Intel Xeon).", "r²SCAN+rVV10 relaxation in VASP, with the learned potential PET-MAD choosing the steps, 35 runs (116 to 125 atoms): 262 to 3,322 s each on 32 vCPUs (AMD EPYC, Intel Xeon).", "search for the step's paths with the learned potential PET-MAD and D3(BJ) (125 atoms): 4,276 s on 16 vCPUs (AMD EPYC).", "searches for saddles and their ends with a learned potential, and not DFT, 3 runs (125 atoms): 29 to 178 s each on one shared H100.", "turning groups about their bonds, with no energies: 3 s on 4 vCPUs (AMD EPYC).", "r²SCAN+rVV10 search for saddles and their ends in VASP, with the learned potential PET-MAD choosing the steps (125 atoms): 8,547 s on 32 vCPUs (AMD EPYC).", "rev-vdW-DF2 single point of a molecule in VASP, after a rough start in RPBE, 2 runs (2 to 5 atoms): 33 to 841 s each on 8 vCPUs (AMD EPYC, Intel Xeon).", "RPBE single point of a molecule in VASP, after a rough start in RPBE, 2 runs (2 to 5 atoms): 20 to 155 s each on 8 vCPUs (AMD EPYC).", "HSE06-D3(BJ) single point of a molecule in VASP, after a rough start in RPBE, 2 runs (2 to 5 atoms): 22 to 67 s each on 8 vCPUs (AMD EPYC, Intel Xeon).", "rev-vdW-DF2 single point in VASP, after a rough start in RPBE, 5 runs (120 to 125 atoms): 651 to 890 s each on 16 vCPUs (Intel Xeon).", "RPBE single point in VASP, after a rough start in RPBE, 5 runs (120 to 125 atoms): 381 to 709 s each on 16 vCPUs (AMD EPYC, Intel Xeon).", "HSE06-D3(BJ) single point in VASP, after a rough start in RPBE, 5 runs (120 to 125 atoms): 2,492 to 11,860 s each on 32 vCPUs (AMD EPYC, Intel Xeon).", "r²SCAN+rVV10 force constants by finite differences in VASP, 5 runs (120 to 125 atoms): 1,755 to 5,868 s each on 32 vCPUs (AMD EPYC, Intel Xeon).", "r²SCAN+rVV10 force constants by finite differences in VASP, 2 runs (2 to 5 atoms): 270 to 1,065 s each on 8 vCPUs (Intel Xeon)."]}